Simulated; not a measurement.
{"formula": "CdZn3Se4", "space_group": "P-4m2", "property": "point defect", "of": {"defect": "Al on Zn's site", "site": ["Zn", "2f", 0.5, 0.5, 0.2616]}, "method": {"name": "DD-RSH-CAM supercell at one k-point, with the atoms held where r²SCAN+rVV10 left them after a search in PBEsol, and corrected for its size", "program": "VASP 6.6.1, with our DFT code for the band gap and the permittivities, and pydefect 0.10.1 for the correction", "known_error": "Seventeen donors' levels were 0.19 eV from measured ones on average, but the six deeper than 0.1 eV were 0.4 off and the worst 1.7."}, "notes": ["Only the nearest neighbours are listed, so longer bonds may be left out.", "A shallow level's depth isn't the hybrid's own, since the model takes its mass and permittivity from the study in r²SCAN.", "The remaining notes are on the crystal's structure and ground state.", "The gap in r²SCAN+rVV10 is typically 20 to 30% too narrow, by our tests."], "caution": "Some of these results are doubtful; see the notes after them.", "values": {"host_band_gap_eV": 2.69, "stable_charges": [1, 0], "transition_levels": [{"charges": "+1/0", "above_valence_band_eV": 2.68, "below_conduction_band_eV": 0.02, "kind": "shallow donor"}]}, "structure": {"cell": {"a": 4.051, "c": 11.604}, "sites": [["Cd", "1a", 0, 0, 0], ["Zn", "1d", 0, 0, 0.5], ["Zn", "2f", 0.5, 0.5, 0.2616], ["Se", "2g", 0, 0.5, 0.1432], ["Se", "2g", 0, 0.5, 0.6192]], "relaxed_in": "r²SCAN+rVV10", "starting_structure": "a calculated one from the Alexandria database"}, "ground_state": {"method": "r²SCAN+rVV10", "program": "our DFT code", "energy_above_hull_meV_per_atom": 10, "magnetic_order": "none"}, "notes_on_the_results": {"notes": ["Charges from +1 to −1 were calculated, in a supercell of 64 atoms whose images lie 11.5 Å apart. There, at one mean-value k-point, away from Γ, VASP relaxed ten defect structures with PBEsol, and then, with r²SCAN+rVV10, the best at each charge that the defect held. A relaxation stops, often at its first step in the second functional, once it is predicted to gain under 4 meV more in the first or 8 meV in the second, and that gain is counted. One that runs out of steps may have up to 50 meV left. The size correction (after Kumagai and Oba) uses a static permittivity of 9.5 to 9.6 by axis. Of two sites it is on the one that is lowest at a charge of +1, by 0.01 eV in PBEsol. Its other charges were started only there, and on another site its levels may differ.", "VASP then ran DD-RSH-CAM on two of the defect's structures and on the perfect cell, with the atoms held. Those are the states that were stable in r²SCAN or might become so, and the hybrid hasn't tested any other charge. The valence-band top is the perfect cell's highest level, moved by r²SCAN's step from its k-point to the true top, and the gap of 2.7 eV is DD-RSH-CAM's by our DFT code. DD-RSH-CAM's share of exact exchange falls from 100% at short range to 16% at long range, which is the inverse of the crystal's electronic permittivity, and is half way between at 0.4 Å.", "As the Fermi level rises through the gap, the defect's charge goes from +1 to 0. (+1/0) is shallow: no deeper state of its electron was found, and a hydrogen-like model with a calculated band mass of 0.13 free-electron masses binds it by roughly 0.019 eV. No negative state was found to be stable in the gap.", "Counting from the valence-band top, the study from r²SCAN+rVV10's energies, in HSE06's gap of 2.1 eV, has (+1/0) shallow, about 0.019 eV from the conduction-band bottom by a hydrogen-like model.", "At a charge of +1, it has 4 Se at 2.40 Å, where Zn had 4 Se at 2.45 Å.", "In DD-RSH-CAM some of the charge is in a band at a charge of 0, so that state is left out.", "At a charge of −1 the extra electrons spread widely from each of the search's usual starting structures that settled in PBEsol, whose conduction band lies too low. So four distorted starting structures were relaxed again at a k-point where that band lies 0.75 eV higher. The lowest structure that kept those electrons localised was relaxed in r²SCAN+rVV10 at the usual k-point, and kept them there too.", "These further numbers aren't settled. A state at a charge of 0 isn't counted, since some of the charge is in a band. If it is counted, then by DD-RSH-CAM's own states, at +1 and 0, (+1/0) lies 0.46 eV inside the conduction band. The energy of so spread an electron depends on the cell. At its one k-point, the perfect crystal's lowest empty level lies 0.88 eV above the conduction-band bottom, and the electron gains up to 0.24 eV by exchange with itself."]}, "run_times": {"this_property": ["Our DFT code, r²SCAN DFPT permittivity and Born charges with their ground state (8 atoms, 100 k-points, 324-point k-mesh for the density and further k-points of its own for the field's response): 48 s on 16 vCPUs (AMD EPYC).", "Our DFT code, RPA@r²SCAN dielectric matrix at one q-point with its ground state (8 atoms, 4 k-points, 795 empty bands, 150 eV screening cutoff): 15 s on 16 vCPUs (AMD EPYC).", "Our DFT code, DD-RSH-CAM single point (8 atoms, 50 k-points): 56 s on 16 vCPUs (AMD EPYC).", "Our DFT code, r²SCAN single point, 2 runs (8 atoms): 9 s (50 k-points) and 14 s (196 k-points) on 4 vCPUs (AMD EPYC).", "Our DFT code, r²SCAN single point with band energies, 3 runs (8 atoms): from 7 s (50 k-points, bands at 3 k-points) to 16 s (50 k-points, bands at 58 k-points) on 4 vCPUs (AMD EPYC), summing to 33 s.", "Our DFT code, HSE06 single point (8 atoms, 50 k-points): 25 s on 16 vCPUs (AMD EPYC).", "Our DFT code, r²SCAN DFPT Γ-point phonons, permittivity and Born charges with their ground state (8 atoms, 100 k-points, 324-point k-mesh for the density and further k-points of its own for the field's response): 54 s on 16 vCPUs (AMD EPYC).", "pydefect, finite-size charge corrections, 11 runs: 2 to 4 s each on 4 vCPUs, summing to 28 s.", "Its runs, timed or not, include those on the perfect crystal, and the semilocal search for the defect's structures."]}}